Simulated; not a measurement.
{"fragment": "SiCl3OCH3", "formula": "SiCH3OCl3", "face": "ZrSi₂(021)", "about": "Part of a network of reactions for the thermal atomic layer deposition of ZrSi2 on itself. The slab was cut from the crystal at rev-vdW-DF2's lattice (a = 3.698, b = 14.789, c = 3.674 Å), and is 8.9 Å thick, with its lowest 56% of atoms held and Si outermost. In rev-vdW-DF2 it had the lowest surface energy, by only 2.8%, of 36 endings of 9 low-index faces that aren't polar, each in its smallest cell, at chemical potentials midway between those of the film's equilibria with its two neighbouring solids. In rev-vdW-DF2's tests of this slab with Cl, CO and an adatom, a finer k-mesh than the energies' moved an energy of adsorption by up to 0.02 eV (1.3%), a wider cell (where the site was the same) by 0.03 eV (2.3%), and more held layers by 0.10 eV (7.1%), where the percentages are of those energies' mean size. By rev-vdW-DF2's static energies this ending would take up more Si even at the film's Si-poor limit, so a lone fragment here binds to a face that would probably be partly covered.", "method": "Plane-wave PAW DFT. rev-vdW-DF2 made the structures and vibrations, from starts that learned potentials proposed, and r²SCAN+rVV10, optB88-vdW and RPBE are single points on those structures. optB88-vdW is close kin to rev-vdW-DF2, so their agreement shows little, and RPBE has no dispersion, so it binds large fragments too weakly. A star marks what is adsorbed. Each fragment is alone in its cell on a clean face, where a film that grows is crowded and rough. Energies are electronic, with no zero-point energy unless they say so. The slab is Zr18Si36, with its lowest 30 atoms held, in a cell of 0.92 nm² by 27.5 Å, with a dipole correction. Its k-mesh is 2×2 shifted for structures and 3×3 for energies, which are extrapolated from a Gaussian smearing of 0.2 eV. Each energy had a search for lower electronic states. rev-vdW-DF2's also tested for a magnet, and the other methods have spin only where it found one. Free molecules and solids were relaxed in rev-vdW-DF2 too, in cells and meshes of their own, and each method has one cutoff for them and the slab. Atoms count as bonded within 1.22 times the sum of their covalent radii plus 0.1 Å, and hollows of different stacking aren't told apart. Wavenumbers are with the slab held still, so by the reduced mass the stretch of a bond to one of its atoms is too low, by up to about half where that atom is much the lighter.", "search": "The learned potential PET-MAD relaxed 112 starts, which were made by bringing the free molecule down onto the face, so a form that lies behind a barrier isn't among them. It then tried 96 changes to the lowest. Another learned potential relaxed 144 more starts. DFT relaxed 5 of the proposed structures.", "known_errors": ["Against 9 binding energies of H, O and small molecules on Ru, Rh and Ir, derived from measurements, the mean absolute error was 0.33 eV (29% of the mean size) in rev-vdW-DF2, 0.49 (43%) in r²SCAN+rVV10, 0.33 (29%) in optB88-vdW and 0.29 (25%) in RPBE. In rev-vdW-DF2, all of them were too strong. RPBE's error is mostly that of NH₃ and two alkanes, which it binds too weakly or not at all. In rev-vdW-DF2, 7 differences between them of over 0.2 eV (0.61 on average) were 25% off, and 100% had the right sign. So rev-vdW-DF2 missed our pass mark (0.2 eV and 25%, with differences under 50% off and 85% right in sign). Trends between faces are barely tested. No measured case had a halogen, a precursor or a large ligand, or was on Mo or a compound.", "A random 75 early fragments were searched again, about three times as hard and from another seed. In rev-vdW-DF2 that found a state over 0.1 eV lower (3% of a mean formation energy) in 6 of them, by at most 0.8 eV. The larger ones among them had had about 50 to 65 starts on PET-MAD, where later ones have 112."], "adsorption_energy_eV": {"reaction": "SiCl3OCH3(g) → SiCl3OCH3*", "rev-vdW-DF2": -0.45, "r²SCAN+rVV10": -0.47, "optB88-vdW": -0.58, "RPBE": 0.24, "range": "0.82 eV, 189% of their mean size (0.13 eV without RPBE)", "signs": "differ, but only by RPBE's"}, "formation_energy_eV": {"reaction": "CH4(g) + H2O(g) + SiH4(g) + 3 HCl(g) → SiCl3OCH3* + 5 H2(g)", "rev-vdW-DF2": -2.65, "r²SCAN+rVV10": -2.75, "optB88-vdW": -2.93, "RPBE": -1.31, "range": "1.62 eV, 67% of their mean size (0.28 eV without RPBE)", "signs": "agree"}, "desorption": {"about": "Whole, by detailed balance with an ideal gas, assuming that every collision sticks with no barrier, on 15 sites a nm². It may react sooner. The adsorbate's atoms vibrate harmonically on a rigid slab, with imaginary modes and those under 50 cm⁻¹ raised to that, which understates the entropy of what is loosely bound.", "°C": [200, 300, 400], "rev-vdW-DF2_zero_point_change_on_adsorbing_eV": 0.02, "free_energy_of_adsorption_at_10_Pa_eV": {"rev-vdW-DF2": [0.84, 1.09, 1.34], "r²SCAN+rVV10": [0.82, 1.07, 1.33], "optB88-vdW": [0.71, 0.97, 1.22]}, "log10_rate_constant_per_s": {"rev-vdW-DF2": [12.7, 13.3, 13.8], "r²SCAN+rVV10": [12.5, 13.2, 13.6], "optB88-vdW": [11.4, 12.3, 12.8], "range": [1.3, 1.0, 1.0]}, "unbound_at_this_structure_or_too_weakly_bound_for_a_rate_in": ["RPBE"]}, "in_rev-vdW-DF2": {"bonded": "no bond to the slab", "bonds_to_the_slab_Å": "none, and the nearest contact is 3.06 Å", "own_bonds_Å": {"C1–H2": 1.1, "C1–H3": 1.1, "C1–H4": 1.1, "C1–O5": 1.44, "O5–Si6": 1.62, "Si6–Cl7": 2.04, "Si6–Cl8": 2.04, "Si6–Cl9": 2.05}, "bader_charge_e": -0.06, "bader_charges_e": {"C1": 0.47, "H2": 0.03, "H3": 0.04, "H4": 0.02, "O5": -1.36, "Si6": 2.97, "Cl7": -0.73, "Cl8": -0.74, "Cl9": -0.75}, "work_function_eV": {"clean": 4.95, "with_it": 4.67}, "largest_move_of_a_slab_atom_Å": 0.02, "wavenumbers_cm-1": "4 15 26 29 36 45 93 100 128 162 164 215 275 311 426 573 598 774 1065 1138 1160 1428 1442 1445 2931 3006 3030", "poses_and_their_eV_above_it_on_the_structures_mesh": [["no bond to the slab", 0.0], ["no bond to the slab", 0.02]], "structure_Å": "C1 0.00 0.00 3.29; H2 0.15 -0.17 4.37; H3 0.92 -0.26 2.74; H4 -0.83 -0.62 2.93; O5 -0.26 1.39 3.04; Si6 -1.57 2.21 3.57; Cl7 -1.69 2.18 5.61; Cl8 -1.35 4.12 2.90; Cl9 -3.29 1.39 2.81"}, "run_times": ["a search for a fragment's poses with the learned potential PET-MAD (63 atoms): 756 s on 16 vCPUs (Intel Xeon).", "relaxations with a learned potential, and not DFT (63 atoms): 20 s on one shared H100.", "rev-vdW-DF2 relaxation of a slab, 7 runs (54 to 63 atoms): 18 to 202 s each on 16 vCPUs (AMD EPYC, Intel Xeon).", "rev-vdW-DF2 single point on a slab, with a search for lower electronic states, 3 runs (54 to 63 atoms): 10 to 330 s each on 16 vCPUs (AMD EPYC, Intel Xeon).", "r²SCAN+rVV10 single point on a slab, with a search for lower electronic states, 2 runs (54 to 63 atoms): 83 to 227 s each on 16 vCPUs (AMD EPYC, Intel Xeon).", "optB88-vdW single point on a slab, with a search for lower electronic states, 2 runs (54 to 63 atoms): 31 to 75 s each on 16 vCPUs (AMD EPYC, Intel Xeon).", "RPBE single point on a slab, with a search for lower electronic states, 2 runs (54 to 63 atoms): 35 to 42 s each on 16 vCPUs (AMD EPYC, Intel Xeon).", "rev-vdW-DF2 force constants of an adsorbate by finite differences in the DFT code, 2 runs (63 atoms): 196 to 408 s each on 16 vCPUs (AMD EPYC)."]}